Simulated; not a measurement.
{"formula": "LiGe", "space_group": "I4_1/amd", "property": "surface energy and work function", "of": {"face": "(0 0 1)", "termination": "Li, with Ge at 0.27 Å beneath it as cut"}, "method": {"name": "r²SCAN on a slab", "program": "dft", "known_error": "In our r²SCAN tests, work functions were 0.2 eV too low on average and up to 0.7 (37 faces of 16 crystals), and five elements' mean surface energies within 21% of measurement; compounds' are untested."}, "notes": ["The surface stress is rough: in our test on one face of a metal, it went from 0.8 to 1.9 N/m with the mesh and the thickness.", "The cut breaks 24.6 Li–Ge (2.84 Å), 12.3 Ge–Ge (3.04 Å) and 12.3 Li–Li (2.66 Å) bonds per nm², for the two new faces together.", "The slab is bare and stoichiometric. A learned potential (PET-OMat) chose its cut and starting positions, from which r²SCAN relaxed it. A reconstruction may have been missed, and no other thickness was tried.", "The remaining notes are on the crystal's structure and ground state.", "A real form can lie above another if it is made at high pressure or temperature. DFT can also misrank two forms, as r²SCAN puts rutile above anatase, and hcp Co above bcc."], "caution": "Some of these results are doubtful; see the notes after them.", "values": {"surface_energy_J_per_m2": 0.36, "work_function_eV": 3.38, "tensile_surface_stress_averaged_over_directions_N_per_m": 1.3, "outer_atoms_move_out_from_slab_middle_A": {"Li": 0.09}}, "structure": {"origin_choice": 2, "cell": {"a": 4.029, "c": 23.198}, "sites": [["Li", "4a", 0, 0.75, 0.125], ["Li", "8e", 0, 0.25, 0.0373], ["Ge", "4b", 0, 0.25, 0.375], ["Ge", "8e", 0, 0.25, 0.2009]], "relaxed_in": "r²SCAN", "starting_structure": "a calculated one from the Materials Project", "slab": {"atoms": 12, "thickness_A": 11.6, "surface_cell": {"a": 4.03, "b": 4.03, "gamma": 90.0}}}, "ground_state": {"method": "r²SCAN", "program": "dft", "energy_above_hull_meV_per_atom": 34, "magnetic_order": "none"}, "notes_on_the_results": {"notes": ["The atoms of so soft a crystal can stay where the learned potential left them, with forces under the limit, so the outer atoms' moves are unsure.", "The remaining notes are on the crystal's structure and ground state.", "The crystal lies 34 meV per atom above another structure of this formula, a measured one (COD 4030886) in space group I4_1/a."]}, "run_times": {"this_property": ["The learned potential PET-OMat, first guess at the structure, which DFT may not use (12 atoms): 8 s on 4 vCPUs (AMD EPYC).", "The learned potential PET-OMat, screening and relaxations of candidate slabs, 3 runs (at most 112 atoms): from 54 s (1 face) to 6.3 min (14 faces) on 16 vCPUs, summing to 8.2 min.", "r²SCAN relaxation in a fixed cell, 4 runs (cell with vacuum): from 5 s (12 atoms, 81 k-points, 4 steps) to 55 s (36 atoms, 36 k-points, 12 steps) on 16 vCPUs (AMD EPYC), summing to 2.2 min.", "r²SCAN single point (12 atoms, 196 k-points, cell with vacuum): 28 s on 4 vCPUs (Intel Xeon).", "r²SCAN single point, 6 runs: from 17 s (12 atoms, 1,330 k-points) to 88 s (36 atoms, 70 k-points, cell with vacuum) on 16 vCPUs, summing to 4.8 min.", "Together these used 4.1 vCPU-hours.", "These runs were for 4 cuts of its faces together."]}}